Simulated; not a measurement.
{"property": "formation energy and charge levels of a defect in a 2D semiconductor or insulator", "host": "monolayer SnS (puckered)", "formula": "SnS", "defect": "As on a site of Sn", "symbol": "As_Sn", "series": ["Atoms on a site of Sn, in monolayer SnS, with what is put in changing", "Monolayers with As on the site of a cation, with the host changing"], "method": "Plane-wave PAW DFT in our DFT code, on a free-standing monolayer that repeats only in its plane, with no symmetry and no vibrations. r²SCAN+rVV10 made 68 rough relaxations in a cell of 48 sites at one k-point, from different sites, remade bonds, random moves and net spins, and from the lowest neutral shapes among 120 relaxations in a learned potential. The search had no starts from the learned potential PET-MAD. In 3,051 other cases its starts gave a neutral form over 0.1 eV (4% of a typical gap) below the other first starts' in 1.0%, and such a form of another defect in 2.4%. That test covered only neutral states. r²SCAN+rVV10 relaxed the lowest few at each charge in the main cell of 100 sites at Γ, and HSE06, which has no dispersion here, relaxed the lowest few of those, and each charge's shape at the next. r²SCAN+rVV10 also tried HSE06's lowest. rev-vdW-DF2 relaxed only r²SCAN+rVV10's lowest, or failing that HSE06's. Each of these three functionals has its own lattice, which is held. Forces were brought under 0.025 eV/Å. The charges from −2 to +2 were tried. The screened hybrid is a single point on HSE06's structure. It is r²SCAN with a share of exact exchange that follows the sheet's calculated screening, from 10% at short range to 100% at long range. Spin–orbit coupling is only in the values that name it, which are single points with any moment along the normal. Each listed charge's lowest state in the main cell was tested by our DFT code's search for lower electronic states. A charged cell is corrected to a lone defect by our own form of the dielectric-slab correction (after Komsa and others, Phys. Rev. X 4, 031044), with r²SCAN+rVV10's static polarisabilities and the far atoms' potentials.", "lab_check_and_known_error": "This kind missed its lab check for levels, sites and ionisation energies, and passed it for the type of doping. The levels were measured by tunnelling in Mo and W dichalcogenides on substrates, while these sheets are free, and are themselves uncertain by 0.1 to 0.35 eV. With spin–orbit shifts added, HSE06's one-electron levels missed 21 measured depths by 0.30 eV on average (14% of the gap, against a mark of 10%), mostly by being shallower, and ordered 87% of clearly different pairs rightly. Its charge transition levels missed 12 by 0.29 eV (15%), the screened hybrid's by 0.27 (14%), and both ordered only 55% rightly. HSE06 had the measured type of doping in 24 of 26 cases, and the site, shape or spin in 10 of 14, some of them measured on thicker crystals, and two hosts' ionisation energies missed by 3% on average. Before doubtful measurements were set aside those were 25 of 29, 10 of 15 and, for three hosts, 6%. No formation energy was checked against a measurement. In r²SCAN+rVV10, and mostly in Mo and W dichalcogenides, a cell about twice as large moved formation energies and levels by 0.02 eV on average (under 1% of the mean energy or gap), though a shallow carrier's can move by 0.2. In that functional VASP repeated 49 formation energies to 0.02 eV on average (0.7% of their mean size), and 99 levels to under 0.01 eV (0.3% of the gap). In 59 cases from across this kind, a search with three times the starts found an HSE06 state that was over 0.1 eV lower (4% of a typical gap) at 10 of 195 charges, by up to 0.85 eV, though at none in a Mo or W dichalcogenide.", "definitions": "A defect counts as named while its guests stay near their sites and no other atom leaves its own by most of a bond. Other defects of the same atoms, such as swaps, weren't searched in full. Charge transition levels are thermodynamic, between the lowest shapes and spins found at each charge, and include the weakly screened energy of charging a sheet in vacuum. Of the band gaps, only the screened hybrid's and G₀W₀'s have that energy too, so a level just beyond another method's edge (a negative depth) can be inside a free sheet's gap. The screened hybrid's depths can be a few tenths of an eV too large, as its gap is mostly wider than G₀W₀'s and lacks spin–orbit coupling. A substrate or a dielectric would narrow the gap, and make donors and acceptors shallower. A carrier spreads over the cell if its mean weight on the outer half of the atoms is over 60% of that on all. A charge that is only such a carrier isn't counted, and a method that doesn't hold a charge has no value for its levels. A defect that is positive at mid-gap acts as a donor, and one that is negative as an acceptor, while a neutral one may still be a deep trap. There two charges are given where a level lies within 0.1 eV, and a neutral defect's spread carrier counts as given up. The screening length is 2π times the in-plane polarisability. One-electron levels are Kohn–Sham eigenvalues above that method's valence band, aligned by the far atoms with no charge correction. They're among the ten bands on either side of the last filled one, less those that spread over the cell. Without spin or spin–orbit coupling each holds two electrons. HSE06's solid reservoirs have r²SCAN+rVV10's cells, which are scaled to its own minimum unless they hold layers, chains or molecules. In a limit that is rich in one of the host's elements, the monolayer sets the other's, and no further compound is considered. A method in which the monolayer is unstable against its elements has no such limits. Heights count from the bent sheet, and nearest atoms are in Å from the defect's middle, with z along the normal. Moments are Hirshfeld's. A small v is a vacancy.", "notes": ["As_Sn(-2) bends or strains the whole cell, so its energy depends on the cell's size.", "As_Sn(-2) fits the model of its charge poorly, so its correction is less sure.", "At the charge +2, r²SCAN+rVV10 didn't hold a further hole at the defect.", "In the screened hybrid the charge -2 is stable over less than 0.15 eV, which is within the method's error."], "host_values": {"lattice_constants_Å": {"HSE06": [3.965, 4.439], "r²SCAN+rVV10": [3.959, 4.353], "rev-vdW-DF2": [4.053, 4.243]}, "bonds_in_HSE06_Å": {"Sn–S": [2.57, 2.66]}, "band_gap_eV": {"HSE06": 2.23, "screened hybrid": 3.08, "r²SCAN+rVV10": 1.87, "rev-vdW-DF2": 1.51, "r²SCAN+rVV10 with spin–orbit coupling": 1.79, "G₀W₀ from r²SCAN, on HSE06's structure": 3.07}, "valence_band_from_the_vacuum_eV": {"HSE06": -5.21, "screened hybrid": -5.67, "r²SCAN+rVV10": -4.95, "rev-vdW-DF2": -4.79, "r²SCAN+rVV10 with spin–orbit coupling": -4.96}, "static_screening_length_in_r²SCAN+rVV10_Å": 79.6, "carriers_trapped_by_the_perfect_sheet": {"about": "In the same cells and methods, the sheet with no defect was searched for a pair of holes or of electrons that traps itself, from joined atoms and broken bonds, and in HSE06 for a single carrier, from a few distortions. A positive depth means that they are lower trapped than in the band, and a negative one that the state is metastable. No barrier to trapping was calculated, and none of this was checked against a measurement.", "states": [{"carriers": "an electron", "structure_in_HSE06": "Of the host's atoms, these have drawn together: S–Sn from 3.37 to 2.67 Å. Of the host's atoms, these have drawn apart: S–Sn from 2.66 to 3.12 Å, S–Sn from 2.66 to 3.15 Å and S–Sn from 2.66 to 3.26 Å. The sheet bends by 0.3 Å across the cell. The largest moment is 0.31 μB, on Sn.", "transition": "(0/-1)", "below_the_conduction_band_eV": {"HSE06": -0.44, "screened hybrid": -0.01}}, {"carriers": "two electrons", "structure_in_HSE06": "Of the host's atoms, these have drawn together: S–Sn from 3.37 to 2.61 Å, S–Sn from 3.37 to 2.69 Å, S–Sn from 3.37 to 2.75 Å and Sn–Sn from 4.16 to 3.01 Å. Of the host's atoms, these have drawn apart: S–Sn from 2.66 to 3.18 Å, S–Sn from 2.66 to 3.24 Å and S–Sn from 2.66 to 3.52 Å. The sheet bends by 0.4 Å across the cell.", "transition": "(0/-2)", "below_the_conduction_band_eV": {"HSE06": -0.16, "screened hybrid": 0.28, "r²SCAN+rVV10": -0.3}}, {"carriers": "a hole", "structure_in_HSE06": "No bond is made or broken. The sheet bends by 0.2 Å across the cell. The largest moment is 0.32 μB, on Sn.", "transition": "(+1/0)", "above_the_valence_band_eV": {"HSE06": -0.15, "screened hybrid": 0.23}}, {"carriers": "two holes", "structure_in_HSE06": "Of the host's atoms, these have drawn together: S–Sn from 3.37 to 2.60 Å (×2). Of the host's atoms, these have drawn apart: S–Sn from 2.66 to 3.47 Å (×2). The sheet bends by 0.5 Å across the cell.", "transition": "(+2/0)", "above_the_valence_band_eV": {"HSE06": -0.08, "screened hybrid": 0.26, "r²SCAN+rVV10": -0.36}}]}, "formation_energy_eV_per_formula_unit": {"HSE06": -0.82, "r²SCAN+rVV10": -0.77, "rev-vdW-DF2": -0.83}}, "formation_energy_when_neutral_eV": {"from solid As (R-3m) and α-Sn": {"HSE06": 1.56, "r²SCAN+rVV10": 1.66, "rev-vdW-DF2": 1.67}, "on the two limits": "They are lower bounds, since a guest's own compounds with the host's elements may form first, which can raise them by several eV.", "Sn-rich, with As from solid As (R-3m)": {"HSE06": 1.56, "r²SCAN+rVV10": 1.66, "rev-vdW-DF2": 1.67}, "S-rich, with As from solid As (R-3m)": {"HSE06": 0.74, "r²SCAN+rVV10": 0.89, "rev-vdW-DF2": 0.84}}, "charge_with_the_Fermi_level_at_mid_gap": {"HSE06": "+1", "screened hybrid": "+1", "r²SCAN+rVV10": "+1", "rev-vdW-DF2": "+1"}, "charges_stable_within_the_gap": {"HSE06": [1, -1], "screened hybrid": [1, -1, -2]}, "charge_transition_levels": [{"transition": "(+1/0)", "from_the_vacuum_eV": {"HSE06": -3.75, "screened hybrid": -3.88, "r²SCAN+rVV10": -3.81, "rev-vdW-DF2": -3.73, "r²SCAN+rVV10 with spin–orbit coupling": -3.83}, "above_the_valence_band_eV": {"HSE06": 1.46, "screened hybrid": 1.79, "r²SCAN+rVV10": 1.14, "rev-vdW-DF2": 1.06, "r²SCAN+rVV10 with spin–orbit coupling": 1.13}, "below_the_conduction_band_eV": {"HSE06": 0.77, "screened hybrid": 1.29, "r²SCAN+rVV10": 0.73, "rev-vdW-DF2": 0.44, "r²SCAN+rVV10 with spin–orbit coupling": 0.65}, "notes_on_the_results": {"caution": ["In HSE06 the charge 0 is never the lowest (negative U)."]}}, {"transition": "(0/-1)", "from_the_vacuum_eV": {"HSE06": -3.92, "screened hybrid": -3.93, "r²SCAN+rVV10": -3.9, "rev-vdW-DF2": -3.83, "r²SCAN+rVV10 with spin–orbit coupling": -3.91}, "above_the_valence_band_eV": {"HSE06": 1.29, "screened hybrid": 1.74, "r²SCAN+rVV10": 1.06, "rev-vdW-DF2": 0.96, "r²SCAN+rVV10 with spin–orbit coupling": 1.05}, "below_the_conduction_band_eV": {"HSE06": 0.94, "screened hybrid": 1.34, "r²SCAN+rVV10": 0.81, "rev-vdW-DF2": 0.54, "r²SCAN+rVV10 with spin–orbit coupling": 0.73}, "notes_on_the_results": {"caution": ["In HSE06 the charge 0 is never the lowest (negative U)."]}}, {"transition": "(-1/-2)", "from_the_vacuum_eV": {"HSE06": -2.76, "screened hybrid": -2.92, "r²SCAN+rVV10": -2.84, "rev-vdW-DF2": -2.71, "r²SCAN+rVV10 with spin–orbit coupling": -2.86}, "above_the_valence_band_eV": {"HSE06": 2.45, "screened hybrid": 2.75, "r²SCAN+rVV10": 2.12, "rev-vdW-DF2": 2.08, "r²SCAN+rVV10 with spin–orbit coupling": 2.1}, "below_the_conduction_band_eV": {"HSE06": -0.22, "screened hybrid": 0.33, "r²SCAN+rVV10": -0.25, "rev-vdW-DF2": -0.58, "r²SCAN+rVV10 with spin–orbit coupling": -0.32}, "notes_on_the_results": {"caution": ["In HSE06 and the screened hybrid the perfect sheet's own level for trapped electrons is deeper than this one or within 0.2 eV of it, so in this step the defect holds them little better, if at all."]}}, {"transition": "(+1/-1)", "from_the_vacuum_eV": {"HSE06": -3.83, "screened hybrid": -3.9, "r²SCAN+rVV10": -3.85, "rev-vdW-DF2": -3.78, "r²SCAN+rVV10 with spin–orbit coupling": -3.87}, "above_the_valence_band_eV": {"HSE06": 1.38, "screened hybrid": 1.77, "r²SCAN+rVV10": 1.1, "rev-vdW-DF2": 1.01, "r²SCAN+rVV10 with spin–orbit coupling": 1.09}, "below_the_conduction_band_eV": {"HSE06": 0.85, "screened hybrid": 1.31, "r²SCAN+rVV10": 0.77, "rev-vdW-DF2": 0.49, "r²SCAN+rVV10 with spin–orbit coupling": 0.69}}], "agreement_of_the_methods": "HSE06, r²SCAN+rVV10 and rev-vdW-DF2 agree on the sign of the formation energy from the elements, and span 0.11 eV, or 7% of the largest. HSE06, screened hybrid, r²SCAN+rVV10 and rev-vdW-DF2 agree on its charge at mid-gap. From the vacuum, the 4 functionals' (+1/0) levels span 0.15 eV, or 7% of HSE06's gap. From the vacuum, the 4 functionals' (0/-1) levels span 0.10 eV, or 4% of HSE06's gap. From the vacuum, the 4 functionals' (-1/-2) levels span 0.21 eV, or 9% of HSE06's gap. From the vacuum, the 4 functionals' (+1/-1) levels span 0.12 eV, or 5% of HSE06's gap.", "states": [{"charge": 1, "method": "HSE06", "net_spin_μB": 0, "structure": "One As lies 0.41 Å inwards and 0.09 Å sideways from a site of Sn, with 3 S at 2.25 and 2.30 (×2) Å.", "Bader_charges_e": ["As +0.94"], "one_electron_levels_in_the_gap_eV": {"HSE06": [], "r²SCAN+rVV10 with spin–orbit coupling": []}, "charge_correction_eV": 0.51, "nearest_atoms": ["As 0.00 0.00 0.94", "S 0.00 0.61 -1.22", "S -1.78 -1.46 0.89", "S 1.78 -1.46 0.89", "S -1.97 2.81 1.01", "S 1.97 2.81 1.01", "Sn 1.95 -2.16 -1.63", "Sn -1.95 -2.16 -1.63", "Sn 3.96 0.29 1.36", "Sn -3.96 0.29 1.36"]}, {"charge": 0, "method": "HSE06", "net_spin_μB": 1, "structure": "One As lies 0.28 Å inwards and 0.34 Å sideways from a site of Sn, with 2 S at 2.23 and 2.27 Å. From it, that site's other neighbours are 1 S at 3.25 Å.", "largest_moments_μB": ["As 0.59", "S 0.07", "S 0.06"], "Bader_charges_e": ["As +0.65"], "one_electron_levels_in_the_gap_eV": {"HSE06": ["0.58: up, filled, 42% on S, 38% on As, 20% on Sn", "1.95: down, empty, 38% on As, 32% on S, 29% on Sn"], "r²SCAN+rVV10 with spin–orbit coupling": ["0.63: filled", "1.54: empty"]}, "nearest_atoms": ["As 0.00 0.00 1.24", "S -0.23 0.52 -0.91", "S 1.65 -1.55 1.05", "S -2.52 -2.05 1.18", "S -2.26 2.75 1.25", "S 1.70 2.87 1.15", "Sn 3.70 0.21 1.47", "Sn 1.63 -2.17 -1.50", "Sn -4.27 -0.15 1.57", "Sn 1.71 2.42 -1.36"], "next_states_found": [{"higher_by_eV": {"HSE06": 0.21}, "net_spin_μB": 1, "structure": "One As lies 0.26 Å sideways from a site of Sn, with 2 S at 2.27 Å. From it, that site's other neighbours are 1 S at 3.00 Å. The sheet bends by 0.2 Å across the cell."}, {"higher_by_eV": {"HSE06": 0.43}, "net_spin_μB": 1, "structure": "One As lies 0.41 Å inwards and 0.11 Å sideways from a site of Sn, with 3 S at 2.25 and 2.30 (×2) Å."}]}, {"charge": -1, "method": "HSE06", "net_spin_μB": 0, "structure": "One As lies 0.06 Å inwards and 0.72 Å sideways from a site of Sn, with 2 S at 2.27 and 2.29 Å and 1 Sn at 2.73 Å. From it, that site's other neighbours are 1 S at 3.54 Å. Of the host's atoms, these have drawn together: S–Sn from 3.37 to 2.71 Å. Of the host's atoms, these have drawn apart: S–Sn from 2.66 to 3.27 Å and S–Sn from 2.66 to 3.99 Å. The sheet bends by 0.4 Å across the cell.", "Bader_charges_e": ["As +0.35"], "one_electron_levels_in_the_gap_eV": {"HSE06": ["0.32: filled, 38% on Sn, 36% on S, 27% on As"], "r²SCAN+rVV10 with spin–orbit coupling": ["0.27 (×2): filled"]}, "charge_correction_eV": 0.49, "nearest_atoms": ["As 0.00 0.00 1.67", "S -0.50 0.66 -0.45", "S 1.12 -1.96 1.28", "Sn 2.56 0.89 2.01", "S -2.88 -2.01 1.22", "S -2.65 3.01 1.52", "S 1.40 3.22 1.28", "Sn -2.59 2.37 -0.93", "Sn 1.23 -2.10 -1.27", "S 3.15 0.75 -0.48", "Sn -4.59 -0.14 1.73"], "next_states_found": [{"higher_by_eV": {"HSE06": 0.08}, "net_spin_μB": 0, "structure": "One As lies 0.05 Å outwards and 1.33 Å sideways from a site of Sn, with 2 S at 2.27 and 2.30 Å and 1 Sn at 2.79 Å. From it, that site's other neighbours are 2 S at 3.49 and 4.37 Å. Of the host's atoms, these have drawn together: S–Sn from 3.37 to 2.78 Å. Of the host's atoms, these have drawn apart: S–Sn from 2.66 to 3.30 Å. The sheet bends by 0.5 Å across the cell."}]}, {"charge": -2, "method": "HSE06", "net_spin_μB": 1, "structure": "One As lies 0.18 Å outwards and 0.50 Å sideways from a site of Sn, with 1 S at 2.24 Å and 1 Sn at 2.75 Å. From it, that site's other neighbours are 2 S at 3.42 and 3.67 Å. Of the host's atoms, these have drawn together: S–Sn from 3.37 to 2.71 Å. Of the host's atoms, these have drawn apart: S–Sn from 2.66 to 3.82 Å. The sheet bends by 0.7 Å across the cell.", "largest_moments_μB": ["As 0.70"], "Bader_charges_e": ["As +0.06"], "one_electron_levels_in_the_gap_eV": {"HSE06": ["0.31: up, filled, 44% on Sn, 29% on S, 27% on As", "0.53: up, filled, 51% on As, 32% on S, 17% on Sn", "0.43: down, filled, 44% on Sn, 30% on As, 26% on S", "2.19: down, empty, 40% on Sn, 30% on As, 30% on S"], "r²SCAN+rVV10 with spin–orbit coupling": ["0.26: filled", "0.35: filled", "0.54: filled", "1.74: empty"]}, "charge_correction_eV": 2.04, "nearest_atoms": ["As 0.00 0.00 2.18", "S -0.23 0.09 -0.05", "Sn 2.69 -0.51 2.35", "S -2.51 -2.58 1.47", "S 1.69 2.67 1.58", "S 1.80 -2.84 1.56", "S -2.33 2.54 1.63", "Sn -2.21 1.79 -0.79", "Sn 1.66 1.78 -0.82", "Sn -2.32 -2.61 -1.03", "Sn 1.71 -2.67 -0.95", "Sn -4.23 -0.70 1.93"], "next_states_found": [{"higher_by_eV": {"HSE06": 0.19}, "net_spin_μB": 1, "structure": "One As lies 0.46 Å outwards and 0.99 Å sideways from a site of Sn, with 1 S at 2.25 Å and 1 Sn at 2.68 Å. From it, that site's other neighbours are 2 S at 3.08 and 3.65 Å. Of the host's atoms, these have drawn together: S–Sn from 3.37 to 2.70 Å. Of the host's atoms, these have drawn apart: S–Sn from 2.66 to 3.37 Å and S–Sn from 2.66 to 4.01 Å. The sheet bends by 0.4 Å across the cell."}]}], "lowest_neutral_shapes_of_the_search": [{"method": "r²SCAN+rVV10, roughly, in the small cell", "above_the_lowest_eV": 0.0, "net_spin_μB": 1, "structure": "One As lies 0.28 Å inwards and 0.34 Å sideways from a site of Sn, with 2 S at 2.23 and 2.29 Å. From it, that site's other neighbours are 1 S at 3.17 Å."}, {"method": "r²SCAN+rVV10, roughly, in the small cell", "above_the_lowest_eV": 0.14, "net_spin_μB": 1, "structure": "One As lies 0.25 Å sideways from a site of Sn, with 2 S at 2.29 Å. From it, that site's other neighbours are 1 S at 2.93 Å."}, {"method": "r²SCAN+rVV10, roughly, in the small cell", "above_the_lowest_eV": 0.33, "net_spin_μB": 1, "structure": "One As lies 0.21 Å inwards and 1.03 Å sideways from a site of Sn, with 2 S at 2.22 and 2.29 Å. From it, that site's other neighbours are 2 S at 3.18 and 3.83 Å."}], "run_times": ["r²SCAN+rVV10 single point in our DFT code (48 atoms): 20 s on 4 vCPUs (AMD EPYC).", "r²SCAN+rVV10 rough relaxations of the search, up to eight in turn, in our DFT code, 16 runs (48 atoms): 105 to 1,471 s each on 4 vCPUs (AMD EPYC 9755).", "relaxations with a learned potential, and not DFT (48 atoms): 7 s on one shared H100.", "r²SCAN+rVV10 single point in our DFT code, 6 runs (100 atoms): 27 to 124 s each on 16 vCPUs (AMD EPYC, AMD EPYC 9755, Intel Xeon 6975P-C).", "r²SCAN+rVV10 relaxation in our DFT code, 10 runs (100 atoms): 106 to 469 s each on 16 vCPUs (AMD EPYC 9755, Intel Xeon 6975P-C, Intel Xeon Platinum 8259CL).", "HSE06 single point in our DFT code (100 atoms): 14 s on one H100.", "HSE06 relaxation in our DFT code, 15 runs (100 atoms): 12 to 36 s each on one H100.", "HSE06 search for a lower electronic state in our DFT code, 5 runs (100 atoms): 28 to 34 s each on one H100.", "r²SCAN+rVV10 search for a lower electronic state in our DFT code, 5 runs (100 atoms): 167 to 350 s each on 16 vCPUs (AMD EPYC 9755, Intel Xeon 6975P-C).", "screened hybrid single point in our DFT code (100 atoms): 29 s on one H100.", "screened hybrid single point with a search for a lower electronic state in our DFT code, 4 runs (100 atoms): 45 to 101 s each on one H100.", "rev-vdW-DF2 single point in our DFT code (100 atoms): 29 s on 16 vCPUs (AMD EPYC).", "rev-vdW-DF2 relaxation with a search for a lower electronic state in our DFT code, 4 runs (100 atoms): 89 to 333 s each on 16 vCPUs (AMD EPYC 9755, Intel Xeon 6975P-C).", "r²SCAN+rVV10 spin–orbit single point in our DFT code (100 atoms): 15 s on one H200.", "r²SCAN+rVV10 spin–orbit single point with a search for a lower electronic state in our DFT code, 4 runs (100 atoms): 13 to 26 s each on one H100."]}